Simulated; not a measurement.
{"formula": "ScFe4Ga", "space_group": "F-43m", "property": "magnetic ground state among collinear orders", "method": {"name": "r²SCAN", "program": "dft", "known_error": "On metals of V to Ni other than oxides and halides in our tests, it told rightly whether a magnet has a net moment or is an antiferromagnet in 82 of 96, made strong magnets' net moments 14% too large on average, and gave moments to 13 of 22 that have no magnetic order. Its competing phases and elements may have used any of our builds. Put on one zero, their energies agreed within 0.13 meV per atom in nine of ten, but about one magnetic run in fifty ended in another state."}, "notes": ["The moments are spins alone, and a site's is that within a sphere whose radius is about 0.4 of its atom's shortest bond.", "Moments that are too large can reverse the polarisation's sign, as they do in iron.", "r²SCAN puts the magnetic metals Cr, Fe and Co too low in energy beside many of their compounds, so one that has been made can seem unstable, most of all where that element is among its competing phases.", "In our tests r²SCAN made most magnetic metals' net moments too large, a few by over half. A weak moment can be several times too large, and even a large one may not be real."], "caution": "Some of these results are doubtful; see the notes after them.", "structure": {"cell": {"a": 6.918}, "sites": [["Sc", "4a", 0, 0, 0], ["Fe", "16e", 0.6253, 0.6253, 0.6253], ["Ga", "4c", 0.25, 0.25, 0.25]], "relaxed_in": "r²SCAN", "starting_structure": "a calculated one from the Alexandria database"}, "values": {"magnetic_order": "ferromagnetic", "kind_of_order_is_decided_in_this_method": true, "net_moment_μB_per_formula_unit": 8.88, "magnetisation_T": 1.25, "site_moments_μB": {"Sc": -0.46, "Fe": 2.54, "Ga": -0.13}, "spin_polarisation_at_fermi_level_percent": -51, "list_of_orders": [{"order": "parallel spins", "energy_meV_per_magnetic_atom": 0}, {"order": "spins opposed in 1/4 of the Fe–Fe pairs at 2.45 Å and half at 4.24 Å", "energy_meV_per_magnetic_atom": 45}, {"order": "spins opposed in 1/3 of the Fe–Fe pairs at 2.45 Å and 2/3 at 4.24 Å", "energy_meV_per_magnetic_atom": 70}, {"order": "spins opposed in 2/3 of the Fe–Fe pairs at 2.45 Å and 1/3 at 4.24 Å", "energy_meV_per_magnetic_atom": 305}]}, "ground_state": {"method": "r²SCAN", "program": "dft", "energy_above_hull_meV_per_atom": 135}, "notes_on_the_results": {"notes": ["By their coarse meshes of k-points, the list's energies can be several meV off.", "The polarisation is averaged over about 0.1 eV, and is negative since it favours the minority spin.", "The opposed moments on Sc are too small to count in the order's name, and over 0.5 μB they would make it ferrimagnetic.", "This is the lowest state found from nine collinear starts. The list's distances and energies, per Fe, are from rougher runs with fewer k-points, on the structure relaxed from parallel spins. With the two compared states relaxed and with the full k-points, the best other state lies 38 meV per Fe higher. The list leaves out further states, from +99 up."]}}